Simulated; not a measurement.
{"material": "TaCr₂ on Ge(001)", "family": "metallic compounds on silicon and germanium", "design": {"semiconductor": "Ge", "face": "(001)", "contact": "TaCr2"}, "name": "TaCr₂ on Ge(001)", "semiconductor": "Ge", "semiconductor_face": "(001)", "contact": "TaCr2", "contact_structure": "relaxed from COD 1527318", "contact_space_group": "P6_3/mmc", "spin": "none, so any magnetic order is left out", "terminating_element": null, "segregated_element": null, "method": "Periodic cells of alternating semiconductor and contact, each with two interfaces and its own orientation of the contact, which takes the strain. The learned potential PET-MAD chose each cell's endings and arrangement. Our DFT code then relaxed all but the semiconductor's middle in r²SCAN (PAW, 480 eV). A barrier joins r²SCAN's Fermi level to the bulk's HSE06 band edges through the electrostatic potential in that middle, with spin–orbit coupling in the valence edge. It and the interface energy are means of the cell's two interfaces. The interface energy is against the bulk semiconductor and the strained contact, whose strain energy is the learned potential's, at the chemical potentials given, which are in the middle of any range that is left free, and against the pure element for any added atoms. That with no reservoir has each cell at the potentials that favour it least, of those that the two crystals allow. A relaxation has settled once its forces are under 0.12 eV/Å and the next step promises under 0.03 eV, or once they are under 0.35 eV/Å and two steps have gained under 0.03 eV.", "check_against_measurements": {"summary": "This method failed its comparison with measurements on such contacts. Against published barriers of 12 compound contacts on Si and Ge, half of them sputtered nitrides and most with one reading, it was 0.30 eV off (root mean square). The difference between two contacts was 0.36 eV off, which is worse than the 0.26 eV of predicting none, and had the right sign in only 7 of 18 pairs that differ by 0.2 eV or more. Three of the nitrides, including the worst miss, had an amorphous layer at the interface, which the calculation lacks, but it fails without them too. SiGe and interface energies are unchecked. So these values are this method's, and aren't known to be a real contact's.", "properties": {}}, "known_limit": "In the comparison with measurements, six of the seven contacts on Ge whose electron barriers were calculated under 0.35 eV measure 0.49 to 0.60 eV. So a low calculated electron barrier on Ge, or a high one for holes, is probably not a real contact's.", "notes": ["every interface is clean and at 0 K; the search lets the outer 3 to 4 Å of each crystal mix, which for a reactive metal can take up most or all of the contact, as that may be only 11 Å thick", "the search is short and can miss the lowest arrangement, and the barriers have no image lowering or band bending", "the k-mesh is shifted to leave out the zone's centre, so states at a band's very edge aren't sampled; a negative barrier means that the Fermi level lies in the band, and its size is rough", "VASP supplied the band edges' small steps from the k-mesh to the true extrema, and the spin–orbit shift"], "caution": "Some of these results are doubtful; see the notes after them.", "electron_barrier_eV": 0.52, "hole_barrier_eV": 0.13, "hse06_band_gap_eV": 0.65, "interface_energy_J_per_m2": 0.93, "interface_energy_with_no_reservoir_J_per_m2": 0.94, "values_are": "means over the cells", "cells_without_a_result": 0, "barrier_standard_error_eV": 0.14, "barrier_standard_error_is": "from the 0.14 eV by which such a contact's cells usually scatter", "chemical_potentials_against_the_elements_eV": {"Ge": 0.0, "Ta": -0.16, "Cr": -0.08}, "cells": [{"contact_face": "(0001)", "contact_strains_percent": [-1.1, -4.8], "area_angstrom2": 96.6, "formula": "Cr82Ge96Ta42", "electron_barrier_eV": 0.52, "hole_barrier_eV": 0.13, "interface_energy_J_per_m2": 0.93, "rough_electron_barriers_at_the_semiconductors_upper_and_lower_faces_from_the_field_in_its_middle_eV": [0.42, 0.62], "depth_of_the_deepest_atom_whose_bonding_differs_from_the_bulks_angstrom": 4.4, "k_mesh": [4, 2, 1], "largest_force_eV_per_angstrom": 0.097, "relaxation_settled": true, "thickest_mixed_layer_angstrom": 2.2, "contact_atoms": 124, "contact_atoms_over_3.6_angstrom_from_the_semiconductors": 75, "structure_from_the_learned_potential": {"lattice_angstrom": [[-8.027, 0.0, 0.0], [-4.013, -12.04, 0.0], [4.339, 5.745, 39.26]], "species": ["Cr", "Cr", "Cr", "Cr", "Cr", "Cr", "Cr", "Cr", "Cr", "Cr", "Cr", "Cr", "Cr", "Cr", "Cr", "Ta", "Ta", "Ta", "Ta", "Ta", "Cr", "Ge", "Ge", "Ge", "Cr", "Ge", "Ge", "Cr", "Ge", "Ta", "Ge", "Ge", "Ge", "Ge", "Ge", "Ge", "Ge", "Ge", "Ge", "Ge", "Ge", "Ge", "Ge", "Ge", "Ge", "Ge", "Ge", "Ge", "Ge", "Ge", "Ge", "Ge", "Ge", "Ge", "Ge", "Ge", "Ge", "Ge", "Ge", "Ge", "Ge", "Ge", "Ge", "Ge", "Ge", "Ge", "Ge", "Ge", "Ge", "Ge", "Ge", "Ge", "Ge", "Ge", "Ge", "Ge", "Ge", "Ge", "Ge", "Ge", "Ge", "Ge", "Ge", "Ge", "Ge", "Ge", "Ge", "Ge", "Ge", "Ge", "Ge", "Ge", "Ge", "Ge", "Ge", "Ge", "Ge", "Ge", "Ge", "Ge", "Ge", "Ge", "Ge", "Ge", "Ge", "Ge", "Ge", "Ge", "Ge", "Ta", "Ge", "Ge", "Ge", "Ge", "Ge", "Cr", "Cr", "Cr", "Ge", "Ge", "Ge", "Cr", "Ge", "Ge", "Ge", "Ta", "Ta", "Ta", "Ta", "Ta", "Cr", "Cr", "Cr", "Cr", "Cr", "Cr", "Cr", "Cr", "Cr", "Cr", "Cr", "Cr", "Cr", "Cr", "Cr", "Ta", "Ta", "Ta", "Ta", "Ta", "Cr", "Cr", "Cr", "Cr", "Cr", "Ta", "Ta", "Ta", "Ta", "Ta", "Cr", "Cr", "Cr", "Cr", "Cr", "Cr", "Cr", "Cr", "Cr", "Cr", "Cr", "Cr", "Cr", "Cr", "Cr", "Ta", "Ta", "Ta", "Ta", "Ta", "Cr", "Cr", "Cr", "Cr", "Cr", "Ta", "Ta", "Ta", "Ta", "Ta", "Cr", "Cr", "Cr", "Cr", "Cr", "Cr", "Cr", "Cr", "Cr", "Cr", "Cr", "Cr", "Cr", "Cr", "Cr", "Ta", "Ta", "Ta", "Ta", "Ta", "Cr", "Cr", "Cr", "Cr", "Cr", "Ta", "Ta", "Ta", "Ta", "Ta"], "cartesian_positions_angstrom": [[-3.612, -3.273, -14.251], [-3.581, -0.861, -14.265], [-7.566, -8.109, -14.23], [-7.574, -0.858, -14.241], [-5.597, -11.712, -14.241], [-7.575, -10.518, -14.233], [-3.555, -8.087, -14.206], [-3.538, -10.458, -14.215], [-7.592, -3.245, -14.167], [-9.592, -9.278, -14.185], [-1.595, -4.477, -14.166], [-5.616, -2.047, -14.183], [-3.591, -5.662, -14.174], [-5.603, -6.894, -14.152], [-7.583, -5.702, -14.116], [-5.573, -9.38, -12.676], [-1.6, -2.054, -12.659], [-9.58, -11.643, -12.694], [-9.545, -6.895, -12.646], [-5.688, -4.441, -12.658], [-4.281, -11.696, -12.159], [-6.977, -11.778, -12.095], [-3.119, -4.34, -12.07], [-6.911, -1.842, -11.998], [-4.258, -2.034, -12.005], [-10.934, -9.271, -11.99], [-6.939, -7.164, -11.952], [-8.22, -9.421, -11.953], [-8.322, -4.436, -11.931], [-4.225, -6.853, -11.755], [-6.306, -9.929, -10.101], [-2.38, -1.991, -10.063], [-2.184, -6.144, -10.025], [-9.416, -10.006, -9.929], [-5.392, -2.021, -9.885], [-5.618, -5.968, -9.805], [-6.114, -11.984, -8.654], [-2.088, -4.048, -8.639], [-5.941, 0.016, -8.586], [-6.012, -8.025, -8.485], [-9.997, -8.058, -8.483], [-6.012, -3.964, -8.488], [-4.038, -12.024, -7.247], [-8.098, -3.992, -7.18], [-3.999, -4.046, -7.069], [-8.01, -12.008, -7.068], [-3.993, -8.085, -7.083], [-8.01, -7.982, -7.056], [-8.03, -5.966, -5.681], [-8.035, -1.979, -5.742], [-4.01, -6.062, -5.67], [-4.005, -2.008, -5.674], [-8.023, -10.001, -5.659], [-4.015, -10.086, -5.693], [-6.02, -10.033, -4.257], [-6.02, -6.02, -4.257], [-10.033, -10.033, -4.257], [-2.007, -6.02, -4.257], [-2.007, -2.007, -4.257], [-6.02, -2.007, -4.257], [-6.02, -8.027, -2.838], [-6.02, -4.013, -2.838], [-10.033, -8.027, -2.838], [-2.007, -4.013, -2.838], [-2.007, 0.0, -2.838], [-6.02, 0.0, -2.838], [-4.013, -12.04, -1.419], [-4.013, -8.027, -1.419], [-8.027, -12.04, -1.419], [-8.027, -8.027, -1.419], [-8.027, -4.013, -1.419], [-4.013, -4.013, -1.419], [-4.013, -10.033, 0.0], [-4.013, -6.02, 0.0], [-8.027, -10.033, 0.0], [-8.027, -6.02, 0.0], [-8.027, -2.007, 0.0], [-4.013, -2.007, 0.0], [-6.02, -2.007, 1.419], [-10.033, -10.033, 1.419], [-2.007, -2.007, 1.419], [-6.02, -10.033, 1.419], [-6.02, -6.02, 1.419], [-2.007, -6.02, 1.419], [-6.02, 0.0, 2.838], [-10.033, -8.027, 2.838], [-2.007, 0.0, 2.838], [-6.02, -8.027, 2.838], [-6.02, -4.013, 2.838], [-2.007, -4.013, 2.838], [-4.013, -4.013, 4.257], [-8.027, -12.04, 4.257], [-8.027, -4.013, 4.257], [-4.013, -12.04, 4.257], [-4.013, -8.027, 4.257], [-8.027, -8.027, 4.257], [-4.058, -1.994, 5.653], [-7.998, -10.039, 5.73], [-7.999, -1.998, 5.637], [-4.04, -10.058, 5.657], [-4.045, -6.007, 5.679], [-7.991, -6.03, 5.766], [-10.08, -9.992, 7.065], [-1.94, -2.147, 7.032], [-10.082, -6.082, 7.122], [-5.968, -10.14, 7.178], [-5.968, -6.027, 7.224], [-6.136, -1.909, 7.183], [-2.667, -8.058, 8.468], [-3.968, -1.761, 8.577], [-2.423, -4.135, 8.567], [-5.698, -8.132, 8.616], [-5.959, -3.959, 8.674], [-1.789, -0.152, 8.71], [-10.051, -11.791, 8.758], [-7.956, -10.959, 10.439], [-3.946, -3.525, 10.406], [-7.946, -0.95, 10.464], [-7.867, -5.996, 10.51], [-9.23, -8.635, 10.528], [-1.17, -3.266, 10.541], [-3.884, -8.3, 10.551], [-5.036, -5.952, 10.605], [-5.197, -10.607, 10.641], [-5.297, -1.242, 10.748], [-2.483, -5.929, 11.185], [-6.558, -8.357, 11.19], [-6.559, -3.575, 11.233], [-2.586, -1.078, 11.228], [-10.615, -10.822, 11.281], [-8.583, -4.721, 12.687], [-2.539, -3.524, 12.697], [-10.554, -8.364, 12.71], [-8.587, -7.19, 12.704], [-6.588, -10.76, 12.751], [-6.545, -5.962, 12.732], [-4.605, -11.939, 12.759], [-4.531, -4.756, 12.749], [-8.585, -9.595, 12.763], [-4.543, -7.141, 12.762], [-8.604, -12.0, 12.779], [-8.589, -2.315, 12.781], [-6.601, -1.15, 12.81], [-4.573, -9.554, 12.822], [-4.552, -2.37, 12.821], [-10.593, -10.774, 14.308], [-6.577, -8.357, 14.26], [-2.53, -5.951, 14.243], [-6.574, -3.564, 14.286], [-2.563, -1.129, 14.29], [-7.921, -1.143, 14.807], [-7.926, -10.771, 14.801], [-3.9, -8.358, 14.791], [-7.91, -5.956, 14.76], [-3.897, -3.552, 14.792], [-5.262, -10.77, 15.337], [-9.265, -8.36, 15.309], [-5.241, -5.96, 15.31], [-1.238, -3.549, 15.312], [-5.254, -1.143, 15.352], [-3.229, -9.589, 16.858], [-7.238, -7.183, 16.841], [-3.222, -4.778, 16.838], [-7.239, -2.376, 16.863], [-7.242, -11.998, 16.865], [-9.292, -10.767, 16.866], [-5.28, -8.36, 16.855], [-9.282, -5.954, 16.836], [-5.277, -3.551, 16.86], [-1.263, -1.14, 16.862], [-11.258, -11.951, 16.868], [-7.244, -9.537, 16.854], [-3.223, -7.132, 16.838], [-7.239, -4.732, 16.846], [-3.225, -2.32, 16.86], [-5.256, -10.77, 18.409], [-9.267, -8.362, 18.391], [-5.252, -5.956, 18.391], [-1.239, -3.547, 18.394], [-5.253, -1.139, 18.413], [-7.92, -1.14, 18.919], [-7.922, -10.77, 18.919], [-3.907, -8.364, 18.905], [-7.918, -5.955, 18.896], [-3.905, -3.547, 18.907], [-10.588, -10.771, 19.429], [-6.574, -8.364, 19.42], [-2.558, -5.955, 19.405], [-6.571, -3.547, 19.422], [-2.557, -1.138, 19.431], [-4.592, -9.598, 20.971], [-8.599, -7.189, 20.953], [-4.582, -4.772, 20.956], [-8.597, -2.364, 20.971], [-8.6, -11.998, 20.982], [-6.56, -10.771, 20.978], [-10.562, -8.366, 20.955], [-6.549, -5.954, 20.952], [-2.531, -3.542, 20.957], [-6.551, -1.136, 20.976], [-4.588, -11.95, 20.981], [-8.601, -9.545, 20.971], [-4.585, -7.137, 20.958], [-8.593, -4.724, 20.957], [-4.583, -2.311, 20.972], [-10.596, -10.775, 22.508], [-6.579, -8.362, 22.5], [-2.554, -5.956, 22.476], [-6.566, -3.54, 22.499], [-2.559, -1.136, 22.515], [-7.922, -1.134, 23.05], [-7.934, -10.775, 23.057], [-3.917, -8.368, 23.008], [-7.916, -5.953, 23.003], [-3.901, -3.542, 23.013], [-5.286, -10.773, 23.56], [-9.268, -8.37, 23.541], [-5.254, -5.945, 23.521], [-1.231, -3.555, 23.534], [-5.251, -1.129, 23.559]]}, "structure_relaxed_in_r2scan": {"lattice_angstrom": [[-8.027, 0.0, 0.0], [-4.013, -12.04, 0.0], [4.383, 5.777, 39.288]], "species": ["Cr", "Cr", "Cr", "Cr", "Cr", "Cr", "Cr", "Cr", "Cr", "Cr", "Cr", "Cr", "Cr", "Cr", "Cr", "Ta", "Ta", "Ta", "Ta", "Ta", "Cr", "Ge", "Ge", "Ge", "Cr", "Ge", "Ge", "Cr", "Ge", "Ta", "Ge", "Ge", "Ge", "Ge", "Ge", "Ge", "Ge", "Ge", "Ge", "Ge", "Ge", "Ge", "Ge", "Ge", "Ge", "Ge", "Ge", "Ge", "Ge", "Ge", "Ge", "Ge", "Ge", "Ge", "Ge", "Ge", "Ge", "Ge", "Ge", "Ge", "Ge", "Ge", "Ge", "Ge", "Ge", "Ge", "Ge", "Ge", "Ge", "Ge", "Ge", "Ge", "Ge", "Ge", "Ge", "Ge", "Ge", "Ge", "Ge", "Ge", "Ge", "Ge", "Ge", "Ge", "Ge", "Ge", "Ge", "Ge", "Ge", "Ge", "Ge", "Ge", "Ge", "Ge", "Ge", "Ge", "Ge", "Ge", "Ge", "Ge", "Ge", "Ge", "Ge", "Ge", "Ge", "Ge", "Ge", "Ge", "Ge", "Ta", "Ge", "Ge", "Ge", "Ge", "Ge", "Cr", "Cr", "Cr", "Ge", "Ge", "Ge", "Cr", "Ge", "Ge", "Ge", "Ta", "Ta", "Ta", "Ta", "Ta", "Cr", "Cr", "Cr", "Cr", "Cr", "Cr", "Cr", "Cr", "Cr", "Cr", "Cr", "Cr", "Cr", "Cr", "Cr", "Ta", "Ta", "Ta", "Ta", "Ta", "Cr", "Cr", "Cr", "Cr", "Cr", "Ta", "Ta", "Ta", "Ta", "Ta", "Cr", "Cr", "Cr", "Cr", "Cr", "Cr", "Cr", "Cr", "Cr", "Cr", "Cr", "Cr", "Cr", "Cr", "Cr", "Ta", "Ta", "Ta", "Ta", "Ta", "Cr", "Cr", "Cr", "Cr", "Cr", "Ta", "Ta", "Ta", "Ta", "Ta", "Cr", "Cr", "Cr", "Cr", "Cr", "Cr", "Cr", "Cr", "Cr", "Cr", "Cr", "Cr", "Cr", "Cr", "Cr", "Ta", "Ta", "Ta", "Ta", "Ta", "Cr", "Cr", "Cr", "Cr", "Cr", "Ta", "Ta", "Ta", "Ta", "Ta"], "cartesian_positions_angstrom": [[-3.637, -3.308, -14.278], [-3.621, -0.893, -14.277], [-7.612, -8.132, -14.254], [-7.615, -0.91, -14.275], [-5.611, -11.748, -14.245], [-7.616, -10.531, -14.235], [-3.614, -8.12, -14.23], [-3.598, -10.497, -14.226], [-7.628, -3.293, -14.195], [-9.629, -9.316, -14.204], [-1.602, -4.513, -14.209], [-5.624, -2.087, -14.197], [-3.622, -5.716, -14.197], [-5.623, -6.911, -14.17], [-7.625, -5.735, -14.152], [-5.624, -9.385, -12.692], [-1.632, -2.107, -12.66], [-9.594, -11.669, -12.74], [-9.606, -6.957, -12.71], [-5.708, -4.465, -12.697], [-4.304, -11.684, -12.278], [-6.983, -11.817, -12.092], [-3.14, -4.355, -12.097], [-6.952, -1.86, -11.99], [-4.314, -2.061, -12.053], [-10.984, -9.318, -11.975], [-7.016, -7.19, -11.965], [-8.268, -9.469, -12.027], [-8.347, -4.518, -11.933], [-4.286, -6.876, -11.796], [-6.397, -9.914, -10.083], [-2.374, -1.997, -10.07], [-2.304, -6.135, -10.02], [-9.278, -10.005, -9.89], [-5.28, -2.015, -9.846], [-5.502, -5.934, -9.763], [-6.139, -11.988, -8.65], [-2.12, -4.041, -8.631], [-5.908, 0.018, -8.578], [-6.025, -8.006, -8.484], [-9.971, -8.07, -8.488], [-5.969, -3.941, -8.45], [-4.036, -12.026, -7.258], [-8.098, -3.99, -7.192], [-3.983, -4.043, -7.02], [-8.001, -12.014, -7.042], [-3.989, -8.083, -7.097], [-8.009, -7.966, -7.034], [-8.026, -5.951, -5.674], [-8.036, -1.98, -5.748], [-4.008, -6.066, -5.662], [-4.002, -2.001, -5.651], [-8.023, -10.005, -5.652], [-4.011, -10.089, -5.7], [-6.02, -10.033, -4.257], [-6.02, -6.02, -4.257], [-10.033, -10.033, -4.257], [-2.007, -6.02, -4.257], [-2.007, -2.007, -4.257], [-6.02, -2.007, -4.257], [-6.02, -8.027, -2.838], [-6.02, -4.013, -2.838], [-10.033, -8.027, -2.838], [-2.007, -4.013, -2.838], [-2.007, 0.0, -2.838], [-6.02, 0.0, -2.838], [-4.013, -12.04, -1.419], [-4.013, -8.027, -1.419], [-8.027, -12.04, -1.419], [-8.027, -8.027, -1.419], [-8.027, -4.013, -1.419], [-4.013, -4.013, -1.419], [-4.013, -10.033, 0.0], [-4.013, -6.02, 0.0], [-8.027, -10.033, 0.0], [-8.027, -6.02, 0.0], [-8.027, -2.007, 0.0], [-4.013, -2.007, 0.0], [-6.02, -2.007, 1.419], [-10.033, -10.033, 1.419], [-2.007, -2.007, 1.419], [-6.02, -10.033, 1.419], [-6.02, -6.02, 1.419], [-2.007, -6.02, 1.419], [-6.02, 0.0, 2.838], [-10.033, -8.027, 2.838], [-2.007, 0.0, 2.838], [-6.02, -8.027, 2.838], [-6.02, -4.013, 2.838], [-2.007, -4.013, 2.838], [-4.013, -4.013, 4.257], [-8.027, -12.04, 4.257], [-8.027, -4.013, 4.257], [-4.013, -12.04, 4.257], [-4.013, -8.027, 4.257], [-8.027, -8.027, 4.257], [-4.074, -2.001, 5.637], [-8.008, -10.038, 5.737], [-8.007, -1.992, 5.646], [-4.053, -10.063, 5.64], [-4.056, -6.004, 5.664], [-7.991, -6.03, 5.768], [-10.107, -9.967, 7.061], [-1.979, -2.185, 6.998], [-10.104, -6.06, 7.111], [-5.965, -10.145, 7.178], [-5.956, -6.021, 7.233], [-6.105, -1.926, 7.156], [-2.767, -8.027, 8.45], [-3.975, -1.722, 8.588], [-2.469, -4.125, 8.577], [-5.73, -8.131, 8.628], [-5.952, -3.952, 8.695], [-1.767, -0.168, 8.685], [-10.016, -11.749, 8.768], [-7.992, -10.988, 10.436], [-3.998, -3.521, 10.406], [-7.952, -0.868, 10.503], [-7.846, -5.966, 10.505], [-9.203, -8.637, 10.479], [-1.1, -3.227, 10.478], [-3.852, -8.276, 10.643], [-5.043, -5.947, 10.642], [-5.203, -10.609, 10.624], [-5.304, -1.232, 10.745], [-2.465, -5.904, 11.21], [-6.542, -8.349, 11.197], [-6.54, -3.545, 11.294], [-2.585, -1.053, 11.219], [-10.597, -10.814, 11.304], [-8.587, -4.694, 12.684], [-2.541, -3.518, 12.673], [-10.565, -8.337, 12.703], [-8.578, -7.171, 12.695], [-6.594, -10.746, 12.749], [-6.569, -5.958, 12.776], [-4.585, -11.957, 12.739], [-4.514, -4.737, 12.763], [-8.584, -9.574, 12.75], [-4.529, -7.136, 12.777], [-8.572, -11.959, 12.766], [-8.587, -2.306, 12.779], [-6.595, -1.125, 12.814], [-4.57, -9.55, 12.821], [-4.542, -2.339, 12.829], [-10.586, -10.757, 14.314], [-6.573, -8.358, 14.259], [-2.526, -5.935, 14.263], [-6.569, -3.539, 14.299], [-2.565, -1.129, 14.286], [-7.922, -1.127, 14.817], [-7.916, -10.762, 14.81], [-3.9, -8.342, 14.807], [-7.891, -5.949, 14.776], [-3.898, -3.544, 14.81], [-5.254, -10.765, 15.312], [-9.261, -8.348, 15.288], [-5.24, -5.948, 15.307], [-1.234, -3.541, 15.294], [-5.251, -1.124, 15.338], [-3.224, -9.585, 16.857], [-7.232, -7.181, 16.84], [-3.221, -4.772, 16.841], [-7.241, -2.364, 16.863], [-7.239, -11.994, 16.862], [-9.276, -10.755, 16.859], [-5.263, -8.358, 16.856], [-9.268, -5.947, 16.83], [-5.265, -3.54, 16.866], [-1.251, -1.134, 16.855], [-11.257, -11.945, 16.856], [-7.244, -9.536, 16.847], [-3.22, -7.127, 16.842], [-7.239, -4.719, 16.842], [-3.224, -2.311, 16.847], [-5.252, -10.766, 18.429], [-9.259, -8.354, 18.407], [-5.247, -5.951, 18.417], [-1.237, -3.543, 18.415], [-5.251, -1.134, 18.434], [-7.916, -1.139, 18.917], [-7.918, -10.766, 18.917], [-3.9, -8.361, 18.908], [-7.913, -5.951, 18.902], [-3.903, -3.541, 18.91], [-10.581, -10.77, 19.404], [-6.568, -8.364, 19.404], [-2.552, -5.952, 19.39], [-6.57, -3.551, 19.405], [-2.555, -1.136, 19.406], [-4.58, -9.592, 20.974], [-8.588, -7.182, 20.96], [-4.576, -4.774, 20.967], [-8.59, -2.36, 20.973], [-8.594, -12.004, 20.983], [-6.561, -10.77, 20.981], [-10.566, -8.36, 20.958], [-6.558, -5.958, 20.959], [-2.543, -3.542, 20.964], [-6.557, -1.142, 20.973], [-4.583, -11.944, 20.974], [-8.6, -9.539, 20.973], [-4.58, -7.131, 20.967], [-8.596, -4.718, 20.964], [-4.578, -2.32, 20.971], [-10.586, -10.782, 22.513], [-6.574, -8.364, 22.52], [-2.548, -5.951, 22.504], [-6.574, -3.546, 22.52], [-2.554, -1.13, 22.523], [-7.923, -1.127, 23.028], [-7.934, -10.776, 23.034], [-3.908, -8.372, 23.008], [-7.913, -5.954, 22.995], [-3.901, -3.545, 23.015], [-5.272, -10.771, 23.548], [-9.266, -8.37, 23.543], [-5.248, -5.946, 23.515], [-1.232, -3.537, 23.534], [-5.251, -1.144, 23.539]]}}], "notes_on_the_results": {"notes": ["in its cell the two crystals have mixed, so the interface isn't abrupt: the barrier there is that of the mixed layer found, and not of the contact's own crystal and face, and the interface energy includes the heat of that reaction, as far as this thin cell and short search let it go"]}, "run_times": ["structure search with the learned potential PET-MAD (220 atoms): 881 s on 16 vCPUs (Intel Xeon).", "r²SCAN relaxation in our DFT code (220 atoms): 462 s on 60 vCPUs (AMD EPYC).", "r²SCAN single point in our DFT code (220 atoms): 521 s on 60 vCPUs (AMD EPYC)."]}